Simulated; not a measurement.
{"formula": "BaW2P2", "space_group": "I4/mmm", "property": "relaxed structure and formation energy", "method": {"name": "r²SCAN", "program": "dft", "known_error": "On compounds other than oxides and halides in our tests, it missed measured formation enthalpies by 0.06 eV per atom and volumes by 1.6% on average. Its competing phases and elements may have used any of our builds. Put on one zero, their energies agreed within 0.13 meV per atom in nine of ten, but about one magnetic run in fifty ended in another state."}, "notes": ["A learned potential took the relaxation's first steps, and DFT finished it. No distortion of lower symmetry was looked for, except any that an order of spins or orbitals brings, so the crystal may be unstable against one.", "The values with spin–orbit coupling rest on a further run, with no atom moved. All the others leave it out.", "The hull is built from a list of measured and predicted phases of these elements, in the same method. Most of those were relaxed by a learned potential and then loosely by DFT, which in a few left the potential's cell as it was.", "In our tests the cohesive energies of 22 transition metals missed by 0.4 eV per atom on average, and a compound carries its elements' errors in proportion.", "The states at the Fermi level are averaged over about 0.1 eV.", "The formation energy is relative to bcc Ba, bcc W and black P (measured enthalpies usually start from red P or else from white P, which lies higher).", "Our list of phases has no other structure of this formula, so none was compared."], "caution": "Some of these results are doubtful; see the notes after them.", "structure": {"cell": {"a": 3.852, "c": 14.099}, "sites": [["Ba", "2a", 0, 0, 0], ["W", "4d", 0, 0.5, 0.25], ["P", "4e", 0, 0, 0.3631]], "relaxed_in": "r²SCAN", "before_relaxation": {"source": "a calculated one from the Alexandria database", "space_group": "I4/mmm", "cell": {"a": 3.889, "c": 14.019}, "sites": [["Ba", "2a", 0, 0, 0], ["W", "4d", 0, 0.5, 0.25], ["P", "4e", 0, 0, 0.3634]]}}, "values": {"formation_energy_eV_per_atom": -0.603, "energy_above_hull_meV_per_atom": 79, "cohesive_energy_eV_per_atom": 5.55, "band_gap_eV": 0.0, "states_at_fermi_level_per_eV_per_atom": 0.43, "unenhanced_sommerfeld_coefficient_mJ_per_K2_per_mol_of_atoms": 1.0, "density_g_per_cm3": 9.0, "volume_Å3_per_atom": 20.93, "magnetic_order": "none", "formation_energy_with_spin_orbit_eV_per_atom": -0.595, "band_gap_with_spin_orbit_eV": 0.0, "states_at_fermi_level_with_spin_orbit_per_eV_per_atom": 0.38, "dimensions_of_bonding": 3, "is_polar": false, "nearest_neighbours_Å": {"W–P": 2.5, "Ba–P": 3.34}, "neighbours": {"Ba": "8 P at 3.34 Å [BaP₈ cube]", "W": "4 P at 2.50 Å and 4 W at 2.72 Å [WP₄ tetrahedron, angles 101 to 114°]", "P": "4 W at 2.50 Å and 4 Ba at 3.34 Å"}, "shortest_distances_of_other_pairs_Å": {"Ba–Ba": 3.85}, "lowest_mixture_of_other_formulas": [{"formula": "Ba3WP4", "space_group": "Pbca", "share_of_atoms": 0.533, "formation_energy_eV_per_atom": -1.066, "structure_is_by_analogy": true}, {"formula": "WP", "space_group": "P-6m2", "share_of_atoms": 0.267, "formation_energy_eV_per_atom": -0.426, "structure_is_by_analogy": true}, {"formula": "W", "share_of_atoms": 0.2}], "energy_above_that_mixture_meV_per_atom": 79}, "notes_on_the_results": {"notes": ["In a separate calculation of its elastic constants at 0 K, a strain lowered the structure's energy, so it came out mechanically unstable. These values are for it undistorted.", "Through its 8 P, Ba shares faces with 4 Ba, edges with 4 Ba and 8 W, and corners with 16 W. Through its 4 P, W shares edges with 4 Ba and 4 W, and corners with 8 Ba and 4 W (W–P–W 101°).", "No lower state came from starting with parallel spins."]}, "run_times": {"relaxation_and_ground_state": ["The learned potential PET-MAD, first guess at the structure, which DFT may not use (5 atoms): 11 s on 4 vCPUs (AMD EPYC).", "r²SCAN single point, 5 runs (5 atoms): from 6 s (100 k-points, spin-polarised) to 13 s (972 k-points) on 4 vCPUs (AMD EPYC), summing to 45 s.", "r²SCAN relaxation (5 atoms, 400 k-points, 4 steps): 10 s on 4 vCPUs (AMD EPYC).", "r²SCAN single point with band energies (5 atoms, 400 k-points, bands at 184 k-points): 14 s on 4 vCPUs (AMD EPYC).", "r²SCAN single point with density of states (5 atoms, 243 k-points, 1,944-point k-mesh for the density of states): 10 s on 4 vCPUs (AMD EPYC).", "r²SCAN+SOC single point with density of states (5 atoms, 243 k-points, 1,944-point k-mesh for the density of states): 14 s on 16 vCPUs (AMD EPYC).", "Together these used 9.7 vCPU-minutes."]}}